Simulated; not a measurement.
{"formula": "Co2MnTi3(PO4)6", "space_group": "P1", "property": "electric field gradients and quadrupole couplings", "method": {"name": "r²SCAN+U (U = 2.3 eV on Co, 1.7 eV on Mn and 1.4 eV on Ti)", "program": "dft", "known_error": "In our tests on 74 crystals, none a known magnet or with a U, 83 quadrupole couplings lay typically 10% from the measured ones, but small ones can be far off, and in four salts with nearly degenerate d orbitals Fe's Mössbauer splittings were mostly 1.6 to 3 times too large."}, "notes": ["The gradients are for atoms at rest. Vzz is the tensor's principal value of largest size. A coupling is the size of eQVzz/h, for the isotope's tabulated quadrupole moment Q (Stone, IAEA, INDC(NDS)-0833, 2021). A site's number counts its element's sites in the structure's order.", "The gradients are those of the magnetic state, whose order, uneven filling of the orbitals or slight distortion can give a site a gradient or an asymmetry that the structure's symmetry forbids. Where it makes a site's atoms differ, the largest is given. An NQR line leaves out the hyperfine field of that order, which would split it.", "The remaining notes are on the crystal's structure and ground state.", "In our tests on oxides, the gap in r²SCAN with a U missed measured ones by 0.5 eV on average, and was about as often too wide as too narrow.", "r²SCAN+U can choose the wrong magnetic order, or give one to a crystal that really has none.", "With a U, an order of the d orbitals can distort a crystal far more than it really does."], "caution": "Some of these results are doubtful; see the notes after them.", "structure": {"cell": {"a": 8.459, "b": 8.462, "c": 8.462, "alpha": 61.05, "beta": 61.16, "gamma": 61.14}, "sites": [["Co", "1a", 0, 0, 0], ["Co", "1a", 0.5, 0.4993, 0.4979], ["Mn", "1a", 0.1427, 0.1432, 0.1393], ["Ti", "1a", 0.3508, 0.3528, 0.3496], ["Ti", "1a", 0.644, 0.645, 0.6418], ["Ti", "1a", 0.8548, 0.8555, 0.8533], ["P", "1a", 0.0444, 0.4588, 0.7396], ["P", "1a", 0.2443, 0.9481, 0.5457], ["P", "1a", 0.4566, 0.743, 0.0416], ["P", "1a", 0.5473, 0.2454, 0.9457], ["P", "1a", 0.7419, 0.0455, 0.4547], ["P", "1a", 0.9463, 0.5468, 0.2429], ["O", "1a", 0.0008, 0.62, 0.8071], ["O", "1a", 0.0402, 0.2684, 0.8939], ["O", "1a", 0.0844, 0.9426, 0.7424], ["O", "1a", 0.1151, 0.4923, 0.3073], ["O", "1a", 0.1833, 0.9711, 0.3962], ["O", "1a", 0.2422, 0.4437, 0.581], ["O", "1a", 0.2667, 0.8985, 0.0364], ["O", "1a", 0.3087, 0.1167, 0.4918], ["O", "1a", 0.3983, 0.1855, 0.966], ["O", "1a", 0.4056, 0.7518, 0.5766], ["O", "1a", 0.4395, 0.5851, 0.2396], ["O", "1a", 0.492, 0.3094, 0.1148], ["O", "1a", 0.5244, 0.6553, 0.8889], ["O", "1a", 0.5796, 0.4068, 0.7499], ["O", "1a", 0.5841, 0.2437, 0.4387], ["O", "1a", 0.6183, 0.8099, 0.9985], ["O", "1a", 0.6537, 0.8932, 0.5215], ["O", "1a", 0.7433, 0.0846, 0.9421], ["O", "1a", 0.7506, 0.5777, 0.4047], ["O", "1a", 0.809, 0.001, 0.6166], ["O", "1a", 0.8918, 0.5276, 0.6509], ["O", "1a", 0.8964, 0.0419, 0.2642], ["O", "1a", 0.9414, 0.7434, 0.0828], ["O", "1a", 0.9675, 0.398, 0.1825]], "relaxed_in": "r²SCAN+U (U = 2.3 eV on Co, 1.7 eV on Mn and 1.4 eV on Ti)", "starting_structure": "a calculated one from the Materials Project"}, "values": {"sites": {"Co1": {"Vzz_1e21_V_per_m2": 7.74, "asymmetry": 0.86, "Vzz_axis": "at 50° to its shortest bond (to O)", "isotope": "59Co", "quadrupole_coupling_size_MHz": 78.6, "highest_NQR_line_MHz": 15.5}, "Co2": {"Vzz_1e21_V_per_m2": -7.32, "asymmetry": 0.86, "Vzz_axis": "at 57° to its shortest bond (to O)", "isotope": "59Co", "quadrupole_coupling_size_MHz": 74.3, "highest_NQR_line_MHz": 14.7}, "Mn": {"Vzz_1e21_V_per_m2": 2.97, "asymmetry": 0.08, "isotope": "55Mn", "quadrupole_coupling_size_MHz": 23.7, "highest_NQR_line_MHz": 7.09}, "Ti1": {"Vzz_1e21_V_per_m2": 0.187, "asymmetry": 0.86, "isotope": "49Ti", "quadrupole_coupling_size_MHz": 1.12, "highest_NQR_line_MHz": 0.22}, "Ti2": {"Vzz_1e21_V_per_m2": 0.58, "asymmetry": 0.04, "isotope": "49Ti", "quadrupole_coupling_size_MHz": 3.46, "highest_NQR_line_MHz": 0.742}, "Ti3": {"Vzz_1e21_V_per_m2": 0.52, "asymmetry": 0.12, "isotope": "49Ti", "quadrupole_coupling_size_MHz": 3.08, "highest_NQR_line_MHz": 0.658}, "P1": {"Vzz_1e21_V_per_m2": -2.63, "asymmetry": 0.72}, "P2": {"Vzz_1e21_V_per_m2": -3.49, "asymmetry": 0.29}, "P3": {"Vzz_1e21_V_per_m2": -2.47, "asymmetry": 0.77}, "P4": {"Vzz_1e21_V_per_m2": -3.47, "asymmetry": 0.3}, "P5": {"Vzz_1e21_V_per_m2": -2.5, "asymmetry": 0.74}, "P6": {"Vzz_1e21_V_per_m2": -3.52, "asymmetry": 0.28}, "O1": {"Vzz_1e21_V_per_m2": 10.0, "asymmetry": 0.11, "isotope": "17O", "quadrupole_coupling_size_MHz": 6.21, "highest_NQR_line_MHz": 1.86}, "O2": {"Vzz_1e21_V_per_m2": 10.2, "asymmetry": 0.37, "isotope": "17O", "quadrupole_coupling_size_MHz": 6.31, "highest_NQR_line_MHz": 1.85}, "O3": {"Vzz_1e21_V_per_m2": 9.32, "asymmetry": 0.68, "isotope": "17O", "quadrupole_coupling_size_MHz": 5.77, "highest_NQR_line_MHz": 1.61}, "O4": {"Vzz_1e21_V_per_m2": 10.0, "asymmetry": 0.04, "isotope": "17O", "quadrupole_coupling_size_MHz": 6.2, "highest_NQR_line_MHz": 1.86}, "O5": {"Vzz_1e21_V_per_m2": 8.52, "asymmetry": 0.2, "isotope": "17O", "quadrupole_coupling_size_MHz": 5.27, "highest_NQR_line_MHz": 1.57}, "O6": {"Vzz_1e21_V_per_m2": 9.42, "asymmetry": 0.78, "isotope": "17O", "quadrupole_coupling_size_MHz": 5.83, "highest_NQR_line_MHz": 1.6}, "O7": {"Vzz_1e21_V_per_m2": 10.2, "asymmetry": 0.32, "isotope": "17O", "quadrupole_coupling_size_MHz": 6.31, "highest_NQR_line_MHz": 1.86}, "O8": {"Vzz_1e21_V_per_m2": 10.0, "asymmetry": 0.05, "isotope": "17O", "quadrupole_coupling_size_MHz": 6.21, "highest_NQR_line_MHz": 1.86}, "O9": {"Vzz_1e21_V_per_m2": 8.45, "asymmetry": 0.21, "isotope": "17O", "quadrupole_coupling_size_MHz": 5.23, "highest_NQR_line_MHz": 1.56}, "O10": {"Vzz_1e21_V_per_m2": 9.58, "asymmetry": 0.58, "isotope": "17O", "quadrupole_coupling_size_MHz": 5.93, "highest_NQR_line_MHz": 1.68}, "O11": {"Vzz_1e21_V_per_m2": 9.5, "asymmetry": 0.78, "isotope": "17O", "quadrupole_coupling_size_MHz": 5.88, "highest_NQR_line_MHz": 1.61}, "O12": {"Vzz_1e21_V_per_m2": 10.0, "asymmetry": 0.05, "isotope": "17O", "quadrupole_coupling_size_MHz": 6.2, "highest_NQR_line_MHz": 1.86}, "O13": {"Vzz_1e21_V_per_m2": 9.44, "asymmetry": 0.05, "isotope": "17O", "quadrupole_coupling_size_MHz": 5.84, "highest_NQR_line_MHz": 1.75}, "O14": {"Vzz_1e21_V_per_m2": 9.62, "asymmetry": 0.59, "isotope": "17O", "quadrupole_coupling_size_MHz": 5.95, "highest_NQR_line_MHz": 1.69}, "O15": {"Vzz_1e21_V_per_m2": 9.42, "asymmetry": 0.77, "isotope": "17O", "quadrupole_coupling_size_MHz": 5.83, "highest_NQR_line_MHz": 1.6}, "O16": {"Vzz_1e21_V_per_m2": 10.0, "asymmetry": 0.1, "isotope": "17O", "quadrupole_coupling_size_MHz": 6.22, "highest_NQR_line_MHz": 1.86}, "O17": {"Vzz_1e21_V_per_m2": 9.45, "asymmetry": 0.06, "isotope": "17O", "quadrupole_coupling_size_MHz": 5.85, "highest_NQR_line_MHz": 1.75}, "O18": {"Vzz_1e21_V_per_m2": 9.3, "asymmetry": 0.68, "isotope": "17O", "quadrupole_coupling_size_MHz": 5.76, "highest_NQR_line_MHz": 1.61}, "O19": {"Vzz_1e21_V_per_m2": 9.54, "asymmetry": 0.58, "isotope": "17O", "quadrupole_coupling_size_MHz": 5.9, "highest_NQR_line_MHz": 1.67}, "O20": {"Vzz_1e21_V_per_m2": 10.1, "asymmetry": 0.1, "isotope": "17O", "quadrupole_coupling_size_MHz": 6.23, "highest_NQR_line_MHz": 1.86}, "O21": {"Vzz_1e21_V_per_m2": 9.45, "asymmetry": 0.04, "isotope": "17O", "quadrupole_coupling_size_MHz": 5.85, "highest_NQR_line_MHz": 1.75}, "O22": {"Vzz_1e21_V_per_m2": 10.2, "asymmetry": 0.32, "isotope": "17O", "quadrupole_coupling_size_MHz": 6.33, "highest_NQR_line_MHz": 1.86}, "O23": {"Vzz_1e21_V_per_m2": 9.4, "asymmetry": 0.69, "isotope": "17O", "quadrupole_coupling_size_MHz": 5.82, "highest_NQR_line_MHz": 1.62}, "O24": {"Vzz_1e21_V_per_m2": 8.44, "asymmetry": 0.21, "isotope": "17O", "quadrupole_coupling_size_MHz": 5.22, "highest_NQR_line_MHz": 1.55}}}, "ground_state": {"method": "r²SCAN+U", "program": "dft", "energy_above_hull_meV_per_atom": 29, "magnetic_order": "antiferromagnetic"}, "notes_on_the_results": {"notes": ["By Löwdin's projections, Co1's d orbitals hold 7.17 electrons, and dxy + dx²−y² − (dxz + dyz)/2 − dz² is +0.28, with z along the axis of Vzz; Co2's d orbitals hold 7.17 electrons, and dxy + dx²−y² − (dxz + dyz)/2 − dz² is −0.20, with z along the axis of Vzz. These counts move charge from anions to cations, so they compare only between sites with like neighbours, and to about 0.03 electron. A positive imbalance makes Vzz more positive, but uneven p orbitals, which aren't counted, often outweigh it.", "Where the asymmetry is near 1, Vzz's sign and axis say little.", "The remaining notes are on the crystal's structure and ground state.", "The crystal's structure is within 0.1 Å of space group R3.", "The crystal's relaxation began in space group R3 with 36 atoms in the primitive cell, and didn't keep that symmetry.", "The electrons with a U may settle in several states, and this is the lowest that a search found in this cell."]}, "run_times": {"this_property": ["r²SCAN+U single point with electric field gradients (72 atoms, 60 k-points, spin-polarised): 14 min on 16 vCPUs (AMD EPYC).", "r²SCAN+U single point (72 atoms, 60 k-points, spin-polarised): 16 min on 16 vCPUs (AMD EPYC).", "Together these used 8.0 vCPU-hours."]}}